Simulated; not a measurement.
{"formula": "Mg6Bi3Sb", "space_group": "Cmc2_1", "property": "effective masses", "method": {"name": "r²SCAN+rVV10 without spin–orbit coupling or phonons, as the bare bands' conductivity masses, averaged over each edge's carriers at 300 K", "program": "The DFT code and BoltzTraP2 26.3.1", "known_error": "In our tests on two lead chalcogenides, of whose gaps spin–orbit coupling takes much, masses without it were about four times the measured ones or more."}, "notes": ["A carrier's mass is the harmonic mean over directions.", "The distance to the next band is the least at one k-point, among the states within 0.1 eV of the edge.", "The remaining notes are on the crystal's structure and ground state.", "The ground state's two gaps alone don't show whether spin–orbit coupling has inverted the bands.", "Without spin–orbit coupling, the gap in r²SCAN+rVV10 of a compound of Pb, Bi or Po can be far wider than the real one, as it is in PbTe and Bi₂Te₃.", "With spin–orbit coupling a gap in r²SCAN+rVV10 is usually too narrow, unless the bands are inverted, so it needn't be nearer the real one than the gap without."], "caution": "Some of these results are doubtful; see the notes after them.", "structure": {"cell": {"a": 11.742, "b": 13.992, "c": 7.144}, "sites": [["Mg", "4a", 0, 0.0237, 0], ["Mg", "4a", 0, 0.2081, 0.3248], ["Mg", "8b", 0.155, 0.4853, 0.4095], ["Mg", "8b", 0.1601, 0.2548, 0.8982], ["Bi", "4a", 0, 0.3911, 0.137], ["Bi", "8b", 0.2072, 0.1126, 0.1841], ["Sb", "4a", 0, 0.1534, 0.6925]], "relaxed_in": "r²SCAN+rVV10", "starting_structure": "a calculated one from the Alexandria database"}, "values": {"electron_mass_mₑ": 0.25, "electron_masses_by_direction_mₑ": {"along c": 0.2, "along b": 0.22, "along a": 0.45}, "electron_density_of_states_mass_mₑ": 0.28, "effective_density_of_conduction_states_at_300_K_per_cm3": 3.7e+18, "conduction_bottom_at": "Γ", "distance_to_the_next_conduction_band_eV": 0.0, "hole_mass_mₑ": 0.54, "hole_masses_by_direction_mₑ": {"along a": 0.36, "along c": 0.68, "along b": 0.77}, "hole_density_of_states_mass_mₑ": 0.63, "effective_density_of_valence_states_at_300_K_per_cm3": 1.3e+19, "valence_top_at": "Γ", "distance_to_the_next_valence_band_eV": 0.05}, "ground_state": {"method": "r²SCAN+rVV10", "program": "dft", "energy_above_hull_meV_per_atom": 51, "magnetic_order": "none"}, "notes_on_the_results": {"notes": ["Spin–orbit coupling, which is left out, takes much of HSE06's gap, so the real masses may be far from these, and even several times lighter.", "Spin–orbit coupling may invert these bands, which would make these masses false.", "A check of the slopes at some points suggests that the interpolation makes the holes about 10% too heavy."]}, "run_times": {"this_property": ["r²SCAN+rVV10 single point with band energies, 6 runs (20 atoms, 48 k-points): from 20 s (bands at 24 k-points) to 91 s (bands at 320 k-points) on 16 vCPUs (AMD EPYC), summing to 5.8 min.", "BoltzTraP2, band interpolation and Boltzmann transport (20 atoms, 7 bands, 643 irreducible k-points): 9 s on 4 vCPUs (Intel Xeon).", "Together these used 93 vCPU-minutes."]}}